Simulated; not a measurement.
{"formula": "CsAuCl3", "space_group": "I4/mmm", "property": "relaxed structure and ground state", "method": {"name": "optB86b-vdW", "program": "VASP 6.6.1", "in_general": "The crystal is relaxed with density functional theory in VASP, a plane-wave PAW code, using optB86b-vdW, a nonlocal van der Waals functional, with spin. DFT starts from a learned potential's guess (PET-MAD or PET-OMat) where that lies near the starting structure, and from the starting structure too where the guess goes far. A few collinear magnetic orders are tried wherever a moment survives, and the relaxation keeps the starting symmetry unless such an order lowers it. All this is at 0 K, for perfectly ordered crystals, without zero-point energy, spin–orbit coupling or a Hubbard U. VASP gives the energies, forces and stresses, and our own optimiser moves the atoms and the cell, with the stress corrected for the finite cutoff."}, "values": {"volume_Å3_per_atom": 29.47, "density_g_per_cm3": 4.92, "formation_energy_eV_per_atom": -1.246, "band_gap_eV": 0.47, "least_direct_gap_eV": 0.51, "magnetic_order": "none"}, "structure": {"cell": {"a": 7.372, "c": 10.843}, "sites": [["Cs", "4d", 0, 0.5, 0.25], ["Au", "2a", 0, 0, 0], ["Au", "2b", 0, 0, 0.5], ["Cl", "4e", 0, 0, 0.2142], ["Cl", "8h", 0.2739, 0.2739, 0]], "relaxed_in": "optB86b-vdW", "starting_structure": "a measured one from the Crystallography Open Database", "before_relaxation": {"space_group": "I4/mmm", "cell": {"a": 7.49, "c": 10.87}, "sites": [["Cs", "4d", 0, 0.5, 0.25], ["Au", "2a", 0, 0, 0], ["Au", "2b", 0, 0, 0.5], ["Cl", "4e", 0, 0, 0.212], ["Cl", "8h", 0.272, 0.272, 0]]}}, "measured": ["Measured at an unlisted temperature: a = 7.490 Å and c = 10.870 Å (Elliott and Pauling, Journal of the American Chemical Society, 1938; COD 1010201). Cells that old were often given in kX units, and so may be 0.2% too short. The relaxed volume is 3.4% smaller. In the measured cell, the relaxed fractional coordinates put every atom within 0.03 Å of its measured place."], "notes_on_the_results": {"notes": ["Relaxed CsAuCl₃: space group I4/mmm, 10 atoms in the primitive cell, 29.47 Å³ per atom, 4.92 g/cm³", "Neighbours: Cs has 12 Cl (4 at 3.71 and 8 at 3.77 Å) [CsCl₁₂ cuboctahedron]. Au1 has 6 Cl (2 at 2.32 and 4 at 2.86 Å, the nearest two 180° apart). Au2 has 6 Cl (4 at 2.36 and 2 at 3.10 Å) [AuCl₄ square]. Cl1 has 2 Au at 2.32 and 3.10 Å (180° apart) and 4 Cs at 3.71 Å. Cl2 has 2 Au at 2.36 and 2.86 Å (180° apart) and 4 Cs at 3.77 Å.", "Formation energy: −1.246 eV per atom, from bcc Cs (space group Im-3m), fcc Au (space group Fm-3m) and Cl₂ molecules.", "Magnetism: no moments survive from a start with parallel spins.", "Band gap (optB86b-vdW): 0.47 eV, indirect, from a point near k = (0.4, 0, 0) to a point near k = (0.49, 0, 0). At their nearest, the two edges' k-points lie 0.08 Å⁻¹ apart. The least direct gap is 0.51 eV, at a point near k = (0.47, 0, 0). Here k is in the reciprocal axes of the conventional cell."]}, "run_times": {"this_calculation": ["VASP, optB86b-vdW single point, 3 runs (10 atoms): from 53 s (16 k-points, spin-polarised, light settings) to 74 s (75 k-points) on 16 vCPUs (AMD EPYC), summing to 3.3 min.", "The learned potential PET-OMat, finite-difference Hessian to precondition DFT's relaxation (10 atoms): 11 s on 4 vCPUs (Intel Xeon).", "VASP, optB86b-vdW relaxation (10 atoms, 3×3×3 k-mesh, 4 steps): 2.5 min on 16 vCPUs (AMD EPYC).", "VASP, optB86b-vdW single point with band energies (10 atoms, 75 k-points, bands at 83 k-points): 3.1 min on 16 vCPUs (AMD EPYC).", "Together these used 2.4 vCPU-hours."]}}